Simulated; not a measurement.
{"material": "amorphous SiO₂/largely crystalline HfO₂ with an oxide layer of 50% Al and 50% Hg", "family": "dipole layers between amorphous silica and largely crystalline hafnia", "design": {"dopant": "Hg", "codopant": "Al", "share": 50}, "added_cations_1e14_per_cm2": {"Al": 3.63, "Hg": 3.63}, "method": "Learned potentials made this structure. NEP89 quenched the two films, and PET-MAD relaxed them, and then, with every mass set to 25 u, melted the middle of the stack at 5000 K, held it at 3200 K for 4.5 ps, cooled it to 1400 K in 9 ps and then to 100 K, and relaxed it. r²SCAN at 500 eV (PAW, Γ point, dipole correction) then relaxed it for up to 12 steps, towards 0.12 eV/Å. Atoms tagged 0 stayed where the potentials put them, and those tagged 2 moved as one body. The undoped stacks' and crystalline oxides' values were calculated beforehand in the DFT code, with the same PAW files. A threshold shift is the vacuum step of a blank, which is the same stack with a layer of HfO₂, less this stack's.", "check_against_measurements": "This method missed its check: for six elements, differences between mean shifts were 0.32 V off, where 0.25 was allowed and predicting no change gives 0.44. That supports a large change's direction, and not its size. The other quantities are unchecked. Measured with Al alone, in other stacks: +40 mV for each 10¹⁴/cm² (Suarez-Segovia et al., IEEE Electron Device Letters), and +0.12 V for 0.56 nm of its oxide (Zheng et al., IEEE Transactions on Electron Devices, 2022). No measured shift was compared for Hg.", "limits": "There is no silicon channel, gate metal or fixed charge, and the layer was put at the interface by hand. The potentials have no explicit long-range electrostatics. PET-MAD's energies favour large dipoles more than r²SCAN's do, so it probably exaggerates differences between layers. The slab's free faces can set its gap. The melt's height is fixed by an assumed volume for each oxide, which the added thickness mostly repeats.", "note": "This is one small glass. Its step scatters from glass to glass by 0.6 to 1.2 V, depending on the layer, so only the mean of many is a prediction. A state's shares are as the DFT code divides it among the atoms, and another division would give other shares.", "zero_of_the_shifts": "The blank only adds HfO₂ to HfO₂, which should shift nothing, yet its vacuum step lies 0.26 ± 0.05 V from that of the stack with no layer, for an unknown cause. So the zero of these shifts is unsure by about that much, and those from the blank were mostly more negative than the measured ones.", "threshold_shift_of_all_cells_V": {"mean": -0.323, "standard_error": 0.075, "cells": 103, "mean_from_the_stack_with_no_layer": -0.052}, "r2SCAN": {"vacuum_step_hafnia_less_silica_eV": -1.881, "slab_gap_eV": 1.813, "highest_filled_state_shares": {"Si": 0.0, "O": 0.94, "Hf": 0.06, "Al": 0.0, "Hg": 0.0}, "lowest_empty_state_shares": {"Si": 0.01, "O": 0.49, "Hf": 0.04, "Al": 0.02, "Hg": 0.44}, "threshold_shift_V": 0.408, "largest_force_left_eV_per_angstrom": 1.249, "dopants": {"Al": {"effective_coordination_number": 3.8, "oxygen_bond_angstrom": 1.765, "share_of_its_oxygens_on_Si": 0.21, "share_of_its_oxygens_on_Hf": 0.64}, "Hg": {"effective_coordination_number": 2.29, "oxygen_bond_angstrom": 2.08, "share_of_its_oxygens_on_Si": 0.29, "share_of_its_oxygens_on_Hf": 0.43}}, "Si_O_Si_bridges": 44, "oxygens_on_one_Si": 8, "O_O_bonds": 0}, "structure_from_the_learned_potentials": {"cell_angstrom": [10.5, 10.5, 29.0], "elements": "Si Si O O O O O Si O O Si O O O Si O O O Si O O Si Si O O O O Si O O O O Si O Si O Si O Si O O O O O Si O Si Si Si O O Si Si O O O O O O Si O O O O O Si O Si Si O Si O O O O Hf O Hf Hf Hf O O O O O O Hf Hf Hf O O O Hf Hf Hf O O O O O Hf O O O O Hf Hf O O Hf O Hf O O O Hf Hf O O O Hf Hf O O Hf O Hf Hf O Hf O Hf O O O O O O O O O O O O O O Al Hg O Hg Al Hg O O O O O O Hg O Al Al", "tags": "000111010100000011001001000110110001111011011111100000000101101100010110222122122112112112122112112122221111222212121212121111222122111111112222111111111111111111", "positions_angstrom": [[7.484, 8.54, 6.346], [7.099, 0.85, 6.335], [1.597, 6.34, 6.004], [6.444, 1.838, 12.378], [5.356, 4.184, 11.895], [7.982, 8.716, 11.141], [4.735, 9.194, 9.013], [4.017, 7.581, 12.873], [6.748, 2.186, 5.469], [8.882, 0.837, 11.174], [2.865, 2.581, 6.472], [6.34, 3.605, 7.579], [8.898, 7.745, 6.393], [1.711, 3.65, 6.035], [1.023, 4.974, 6.646], [5.766, 0.5, 7.235], [3.871, 2.544, 15.925], [9.669, 5.05, 9.88], [5.43, 6.338, 6.11], [4.28, 2.982, 5.831], [5.158, 2.468, 9.965], [6.027, 9.98, 8.485], [9.657, 0.68, 8.165], [7.598, 3.47, 10.661], [5.428, 6.012, 7.725], [2.886, 7.628, 7.961], [1.308, 4.886, 8.248], [2.276, 1.824, 11.895], [1.487, 6.259, 10.446], [9.919, 5.189, 6.454], [6.812, 0.122, 9.742], [0.074, 8.077, 11.611], [6.574, 5.019, 8.362], [10.076, 2.051, 8.96], [5.82, 3.424, 6.038], [2.632, 2.811, 10.672], [6.146, 2.903, 11.227], [3.586, 0.919, 12.225], [1.564, 7.686, 11.225], [6.456, 7.503, 5.68], [4.436, 9.134, 12.707], [9.935, 3.2, 11.538], [7.07, 8.876, 7.895], [4.704, 6.698, 11.66], [5.002, 5.356, 10.821], [6.353, 5.454, 9.911], [8.882, 4.373, 11.102], [4.16, 0.031, 13.477], [8.226, 10.082, 10.365], [3.097, 2.569, 8.071], [2.08, 8.963, 5.875], [1.762, 10.338, 6.705], [2.645, 7.499, 6.356], [8.332, 1.097, 7.355], [2.472, 10.2, 8.149], [7.482, 9.965, 5.535], [10.321, 6.966, 8.405], [2.412, 8.72, 10.296], [4.007, 6.961, 5.667], [0.486, 5.781, 9.306], [5.478, 0.37, 14.393], [2.395, 1.121, 5.951], [9.338, 9.946, 9.152], [3.922, 4.755, 9.727], [0.201, 0.15, 7.035], [9.241, 6.435, 7.283], [7.943, 5.784, 7.975], [10.105, 1.803, 10.694], [3.154, 8.936, 8.883], [2.408, 7.462, 12.576], [3.697, 3.134, 9.523], [5.884, 4.93, 5.382], [5.525, 4.056, 21.601], [5.527, 7.556, 21.595], [8.052, 0.562, 21.795], [0.368, 3.845, 19.424], [8.05, 7.561, 21.792], [4.268, 0.556, 23.178], [9.845, 3.837, 16.097], [9.518, 4.058, 23.19], [2.798, 7.553, 21.785], [9.608, 2.349, 18.002], [9.416, 7.222, 18.834], [0.278, 0.569, 21.597], [7.904, 2.876, 16.002], [6.425, 1.21, 17.59], [4.27, 4.054, 23.184], [4.905, 0.982, 16.227], [4.404, 4.023, 19.576], [5.558, 2.308, 23.558], [5.716, 4.017, 18.096], [0.274, 4.056, 21.607], [9.518, 7.559, 23.179], [5.519, 0.518, 19.396], [0.798, 7.503, 19.281], [3.119, 2.302, 23.613], [10.483, 1.889, 15.512], [6.849, 2.174, 19.927], [0.31, 9.311, 23.541], [2.633, 3.976, 18.605], [1.687, 9.307, 22.074], [0.276, 7.555, 21.597], [2.802, 0.559, 21.788], [3.12, 9.304, 23.599], [9.679, 9.914, 17.047], [2.466, 0.577, 19.122], [6.005, 5.673, 16.579], [0.211, 4.825, 17.652], [8.369, 5.814, 23.612], [9.522, 0.56, 23.182], [5.529, 0.566, 21.599], [1.682, 2.306, 22.087], [6.039, 7.362, 17.609], [5.558, 9.307, 23.546], [1.507, 9.37, 19.822], [6.934, 5.809, 22.084], [2.29, 5.204, 17.109], [8.05, 4.059, 21.804], [1.91, 2.521, 13.292], [3.12, 5.809, 23.61], [5.328, 7.57, 19.484], [6.937, 9.311, 22.082], [1.381, 2.157, 19.974], [7.925, 5.037, 17.363], [7.567, 3.004, 18.185], [4.07, 5.454, 16.445], [4.267, 7.554, 23.174], [1.682, 5.803, 22.086], [8.371, 9.31, 23.61], [2.027, 2.109, 15.199], [0.309, 5.811, 23.558], [6.934, 2.31, 22.089], [4.331, 9.35, 19.772], [4.046, 1.903, 19.705], [8.888, 4.235, 19.501], [4.151, 5.991, 19.634], [6.92, 6.152, 19.948], [1.224, 5.708, 20.019], [6.861, 9.346, 19.857], [1.82, 7.128, 17.63], [8.37, 2.309, 23.618], [5.558, 5.808, 23.55], [0.31, 2.306, 23.561], [2.799, 4.055, 21.801], [0.956, 1.087, 11.256], [8.662, 7.622, 13.755], [8.226, 5.922, 13.968], [2.402, 8.015, 15.302], [1.482, 4.008, 15.673], [8.363, 9.486, 18.488], [8.972, 7.632, 12.029], [7.196, 2.384, 14.169], [1.568, 1.011, 17.393], [4.027, 0.16, 17.764], [9.51, 5.015, 14.647], [3.049, 0.204, 14.72], [4.201, 7.226, 14.427], [6.739, 5.652, 14.771], [10.335, 8.307, 15.071], [8.538, 5.662, 12.109], [8.327, 5.835, 18.922], [10.338, 1.021, 17.058]]}, "structure_after_r2SCAN": {"cell_angstrom": [10.5, 10.5, 29.0], "elements": "Si Si O O O O O Si O O Si O O O Si O O O Si O O Si Si O O O O Si O O O O Si O Si O Si O Si O O O O O Si O Si Si Si O O Si Si O O O O O O Si O O O O O Si O Si Si O Si O O O O Hf O Hf Hf Hf O O O O O O Hf Hf Hf O O O Hf Hf Hf O O O O O Hf O O O O Hf Hf O O Hf O Hf O O O Hf Hf O O O Hf Hf O O Hf O Hf Hf O Hf O Hf O O O O O O O O O O O O O O Al Hg O Hg Al Hg O O O O O O Hg O Al Al", "tags": "000111010100000011001001000110110001111011011111100000000101101100010110222122122112112112122112112122221111222212121212121111222122111111112222111111111111111111", "positions_angstrom": [[7.484, 8.54, 6.346], [7.099, 0.85, 6.335], [1.597, 6.34, 6.004], [6.433, 1.452, 12.025], [5.447, 3.884, 11.807], [8.093, 8.661, 11.262], [4.735, 9.194, 9.013], [4.073, 7.383, 12.807], [6.748, 2.186, 5.469], [8.93, 0.769, 11.21], [2.865, 2.581, 6.472], [6.34, 3.605, 7.579], [8.898, 7.745, 6.393], [1.711, 3.65, 6.035], [1.023, 4.974, 6.646], [5.766, 0.5, 7.235], [3.66, 1.855, 15.854], [9.689, 4.983, 9.831], [5.43, 6.338, 6.11], [4.28, 2.982, 5.831], [5.19, 2.323, 9.775], [6.027, 9.98, 8.485], [9.657, 0.68, 8.165], [7.667, 3.299, 10.548], [5.428, 6.012, 7.725], [2.886, 7.628, 7.961], [1.308, 4.886, 8.248], [2.322, 1.564, 11.698], [1.466, 6.216, 10.467], [9.919, 5.189, 6.454], [6.851, 0.032, 9.769], [0.14, 7.989, 11.782], [6.574, 5.019, 8.362], [10.076, 2.051, 8.96], [5.82, 3.424, 6.038], [2.711, 2.722, 10.67], [6.21, 2.66, 11.016], [3.611, 0.594, 11.886], [1.604, 7.616, 11.27], [6.456, 7.503, 5.68], [4.605, 8.826, 12.382], [9.992, 3.113, 11.513], [7.07, 8.876, 7.895], [4.725, 6.361, 11.754], [5.064, 5.12, 10.825], [6.4, 5.354, 9.933], [8.918, 4.239, 11.005], [4.226, -0.287, 13.094], [8.268, 10.009, 10.4], [3.097, 2.569, 8.071], [2.08, 8.963, 5.875], [1.762, 10.338, 6.705], [2.645, 7.499, 6.356], [8.332, 1.097, 7.355], [2.472, 10.2, 8.149], [7.482, 9.965, 5.535], [10.321, 6.966, 8.405], [2.422, 8.657, 10.319], [4.007, 6.961, 5.667], [0.486, 5.772, 9.293], [5.506, 0.079, 14.04], [2.395, 1.121, 5.951], [9.358, 9.933, 9.162], [3.969, 4.648, 9.712], [0.201, 0.15, 7.035], [9.241, 6.435, 7.283], [7.943, 5.784, 7.975], [10.13, 1.723, 10.646], [3.154, 8.936, 8.883], [2.459, 7.333, 12.63], [3.731, 3.046, 9.479], [5.884, 4.93, 5.382], [5.228, 3.106, 21.152], [5.23, 6.606, 21.145], [7.756, -0.387, 21.346], [0.094, 2.88, 19.025], [7.753, 6.611, 21.343], [3.971, -0.394, 22.729], [9.704, 3.133, 15.768], [9.221, 3.108, 22.741], [2.501, 6.603, 21.336], [9.474, 1.531, 17.665], [9.031, 6.407, 18.487], [-0.019, -0.381, 21.148], [7.851, 2.093, 15.688], [6.27, 0.374, 17.202], [3.973, 3.104, 22.734], [4.725, 0.292, 15.877], [4.196, 3.062, 19.152], [5.261, 1.358, 23.109], [5.469, 3.13, 17.634], [-0.023, 3.106, 21.158], [9.222, 6.609, 22.73], [5.298, -0.391, 18.966], [0.381, 6.62, 18.986], [2.822, 1.352, 23.164], [10.352, 1.166, 15.169], [6.56, 1.309, 19.499], [0.013, 8.361, 23.092], [2.379, 2.968, 18.234], [1.39, 8.357, 21.625], [-0.021, 6.605, 21.147], [2.505, -0.391, 21.338], [2.823, 8.354, 23.15], [9.444, 9.113, 16.675], [2.266, -0.386, 18.72], [5.737, 4.896, 16.207], [-0.016, 4.106, 17.361], [8.072, 4.864, 23.162], [9.225, -0.39, 22.732], [5.232, -0.384, 21.15], [1.386, 1.356, 21.638], [5.724, 6.561, 17.225], [5.261, 8.357, 23.096], [1.205, 8.413, 19.38], [6.638, 4.859, 21.634], [2.082, 4.393, 16.961], [7.753, 3.11, 21.355], [1.947, 2.072, 13.164], [2.823, 4.859, 23.16], [4.967, 6.674, 19.076], [6.64, 8.361, 21.633], [1.125, 1.184, 19.528], [7.634, 4.268, 16.979], [7.345, 2.179, 17.792], [3.73, 4.832, 16.001], [3.97, 6.604, 22.724], [1.385, 4.854, 21.637], [8.074, 8.36, 23.161], [1.913, 1.387, 14.966], [0.012, 4.861, 23.108], [6.637, 1.36, 21.64], [3.98, 8.462, 19.315], [3.814, 0.988, 19.257], [8.623, 3.393, 19.083], [3.77, 5.082, 18.907], [6.538, 5.186, 19.51], [1.05, 4.848, 19.51], [6.563, 8.413, 19.404], [1.203, 6.575, 16.91], [8.074, 1.359, 23.168], [5.261, 4.858, 23.101], [0.013, 1.356, 23.111], [2.502, 3.105, 21.352], [0.99, 0.922, 11.028], [8.777, 7.195, 13.895], [8.145, 5.487, 13.821], [2.949, 7.222, 15.709], [1.329, 3.282, 15.497], [7.998, 8.677, 17.997], [9.041, 7.509, 12.126], [7.218, 1.811, 13.804], [1.375, 0.034, 16.972], [3.861, -0.746, 17.309], [9.421, 4.566, 14.529], [3.099, -0.298, 14.342], [4.416, 7.182, 14.376], [6.609, 5.13, 14.486], [10.165, 7.067, 15.544], [8.535, 5.507, 12.037], [7.999, 4.974, 18.556], [10.158, 0.222, 16.658]]}, "run_times": ["melt and quench of 2 cells with the learned potential PET-MAD, 64 runs (162 atoms): 2,296 to 6,358 s each on 4 vCPUs (AMD EPYC, Intel Xeon).", "r²SCAN relaxation, 126 runs (162 atoms): 115 to 1,462 s each on 16 vCPUs (AMD EPYC, Intel Xeon).", "HSE06 single point, 4 runs (162 atoms): 617 to 666 s each on 16 vCPUs (AMD EPYC)."]}